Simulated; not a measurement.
{"film": "amorphous Ga–Zn oxide (Ga:Zn = 2:1)", "defect": "an oxygen vacancy", "method": "Plane-wave PAW DFT in VASP 6.6.1, with the potentials In_d, Ga_d_GW, Zn, O and H, at 450 eV, in a periodic amorphous cell of about 72 metal atoms, made self-consistent at the one k-point (¼, ¼, ¼). Each run begins with a rough one in PBEsol, which in a charged cell gives a BRMIX warning, as it starts from neutral atoms. Every run is a single point at a structure that r²SCAN relaxed in our DFT code, in a cell that a learned potential had quenched. A defect's structure is a minimum from a search about one site. It needn't be the lowest there, nor its charge the stable one. The cell has one defect for about 100 O, and a uniform background cancels any charge. Its O are matched to the perfect film's by the least movement, which also names any vacant site, and a distance from the defect is from the nearest of that site and its H. The O K edge is the absorption of X-rays by one O's 1s electron, in the dipole approximation, as the mean of three polarisations. The cell is made self-consistent, without spin, with a whole 1s electron or half of one taken from that O and from the cell, in the meta-GGA r²SCAN or LAK. With that density held, the empty levels are found at four special k-points. A line's energy is its level, plus the cost in total energy of the whole hole in the same functional, plus one constant for each method, which puts crystalline ZnO's highest peak at 537.6 eV, the median of seven published spectra, which span 1.1 eV. Lines are Gaussians, 1 eV wide at half height, and there are no vibrations or excitations of a second electron. Everything is for 528 to 548 eV. The edge is where the cross-section first reaches 0.25 Mb, the mean energy is weighted by it, and a peak is a maximum that stands out by 3% of the highest. An initial-state shift is the depth of r²SCAN's 1s level with no hole, less the mean in the perfect cell. For that, the levels of the half of the atoms that lie furthest from the defect are aligned with the perfect cell's. The O is the hydroxyl's, or at a vacancy the one within 4 Å whose level the vacancy changes most, up or down. It's compared with the O at the same site of the perfect film. A film's spectrum would be the mean over all its O. In, Ga and Zn count as bonded to O within 2.65, 2.35 and 2.5 Å, and to H within 2.45, 2.2 and 2.25, and H to O within 1.3.", "film's_making": "The film is modelled by 8 cubic, periodic and stoichiometric cells of 168 atoms, with no surface and no hydrogen of their own. A learned potential cooled each from a melt, at 10 K/ps from 1,900 to 700 K, at no pressure. r²SCAN relaxed the cells to zero pressure, though a cube keeps a shear stress of about 1 GPa, and aged them: it put a vacancy (neutral, and +2) or a proton at each O, or a hydride beside each metal atom, relaxed, undid that and relaxed again, and kept any form that was over 0.04 eV lower with no O–O or metal–metal bond. A wider search can still find lower ones. A sputtered or ALD film isn't made so, and its structure may differ.", "known_errors": "At three sites in r²SCAN with a whole hole, a 3×3×3 mesh in place of the four k-points changed the cross-section by 1% on average, and moved the edge and peaks by at most 0.1 eV, though a faint peak can come or go. No larger cell was tried, and no second code has repeated a spectrum.", "lab_check": "Six measured peaks of crystalline β-Ga₂O₃, In₂O₃ and Mg(OH)₂ were compared with our nearest ones. On the scale that we had fixed beforehand, from the highest peaks of ZnO and MgO, r²SCAN's with a whole hole were 1.0 eV off on average, or 30% of the peaks' spacing, which misses our bar of 15%. That matched different peaks of MgO, so after seeing the spectra we set the scale here on ZnO alone. On it the miss is 0.5 eV (15%) with a whole hole in either functional, which is no fresh test. Half a hole does as well on the oxides, but gives no separate first peak in the hydroxide. The heights weren't checked, and we found no measured spectrum of a film like these or of a defect.", "series": "O K edges: oxygen vacancies in amorphous Ga–Zn oxide (Ga:Zn = 2:1)", "cell": {"name": "cell 1, site 101", "atoms_with_no_defect": "Ga48 Zn24 O96", "side_Å": 12.83, "film's_density_g/cm³": 5.08}, "charge": "0", "metals_about_the_vacant_site_in_the_perfect_film": "Ga2Zn", "atoms_within_4_Å_of_the_defect_or_described_below,_by_their_numbers_in_this_cell,_xyz_in_Å": "the vacant site: 0.00 0.00 0.00; Ga 10: 0.63 0.39 1.32; Ga 42: -0.38 -1.61 -0.01; Zn 67: -1.28 1.35 -1.25; O 162: 2.45 -0.04 1.23; O 75: -1.82 -1.75 1.15; O 77: -2.50 -0.16 -1.44; O 142: 0.63 2.18 1.84; O 132: -0.22 -0.25 2.99; O 143: 0.96 -2.75 0.89; O 118: 0.14 1.91 -2.40; Ga 2: -2.21 -0.28 2.27; O 135: -0.57 -2.88 -1.37; O 137: -1.68 2.85 -0.17; Ga 6: 2.60 -1.87 0.96; O 106: -1.93 1.53 2.26; Ga 14: -0.72 3.33 1.31; O 166: 3.69 0.89 -1.07", "O": "atom 142", "is": "the most changed O within 4 Å", "neighbours_(and_how_many_O_each_metal_has)": "Ga at 1.85 Å (4 O), Ga at 1.87 Å (3 O), Zn at 2.17 Å (6 O)", "from_the_defect_Å": 2.92, "in_the_perfect_film": "Ga at 1.85 Å (4 O), Ga at 1.87 Å (4 O), Ga at 2.20 Å (5 O), Zn at 2.28 Å (6 O)", "moved_from_there_Å": 0.25, "initial-state_shift_in_r²SCAN_eV": -0.31, "of_which_the_change_from_the_perfect_film_eV": -0.32, "absorption_in_the_perfect_film": {"cross-section_in_Mb_at_every_0.5_eV_from_528_eV": {"r²SCAN, whole hole": "0.00 0.00 0.00 0.00 0.00 0.00 0.00 0.02 0.07 0.19 0.40 0.70 1.03 1.23 1.25 1.12 1.03 0.95 0.83 0.77 0.73 0.70 0.69 0.63 0.53 0.47 0.47 0.46 0.43 0.44 0.43 0.40 0.37 0.36 0.34 0.32 0.33 0.36 0.36 0.35 0.34", "r²SCAN, half a hole": "0.00 0.00 0.00 0.00 0.00 0.00 0.01 0.04 0.09 0.18 0.33 0.53 0.77 1.02 1.13 1.14 1.22 1.20 1.07 1.00 1.00 0.98 0.91 0.80 0.68 0.64 0.64 0.59 0.60 0.59 0.53 0.48 0.44 0.43 0.40 0.40 0.42 0.41 0.40 0.40 0.39", "LAK, whole hole": "0.00 0.00 0.00 0.00 0.00 0.00 0.01 0.03 0.09 0.21 0.41 0.69 1.00 1.22 1.24 1.09 0.98 0.88 0.78 0.73 0.69 0.67 0.66 0.61 0.52 0.46 0.46 0.44 0.42 0.43 0.42 0.39 0.36 0.36 0.34 0.31 0.32 0.35 0.36 0.35 0.33"}, "peaks_in_eV_(and_Mb)": {"r²SCAN, whole hole": "534.8 (1.26)", "r²SCAN, half a hole": "536.2 (1.23)", "LAK, whole hole": "534.8 (1.26)"}, "edge_eV": {"r²SCAN, whole hole": 532.68, "r²SCAN, half a hole": 532.75, "LAK, whole hole": 532.61}, "mean_energy_eV": {"r²SCAN, whole hole": 538.65, "r²SCAN, half a hole": 539.05, "LAK, whole hole": 538.63}}, "absorption_with_the_defect": {"cross-section_in_Mb_at_every_0.5_eV_from_528_eV": {"r²SCAN, whole hole": "0.00 0.00 0.00 0.00 0.00 0.00 0.04 0.19 0.42 0.48 0.54 0.62 0.72 0.81 0.82 0.86 0.90 0.88 0.86 0.87 0.79 0.73 0.69 0.57 0.47 0.46 0.50 0.55 0.59 0.54 0.45 0.41 0.42 0.42 0.41 0.42 0.40 0.36 0.34 0.34 0.35", "r²SCAN, half a hole": "0.00 0.00 0.00 0.00 0.00 0.01 0.08 0.27 0.47 0.54 0.52 0.52 0.64 0.75 0.81 0.90 0.98 0.94 0.95 1.02 1.04 1.03 0.88 0.68 0.57 0.58 0.64 0.75 0.75 0.64 0.53 0.52 0.51 0.51 0.53 0.53 0.47 0.42 0.40 0.41 0.39", "LAK, whole hole": "0.00 0.00 0.00 0.00 0.00 0.01 0.05 0.23 0.42 0.46 0.52 0.59 0.71 0.81 0.82 0.84 0.86 0.84 0.82 0.83 0.75 0.69 0.65 0.56 0.46 0.45 0.49 0.53 0.57 0.52 0.43 0.40 0.42 0.41 0.40 0.41 0.40 0.36 0.34 0.34 0.34"}, "peaks_in_eV_(and_Mb)": {"r²SCAN, whole hole": "536.0 (0.90), 542.0 (0.59)", "r²SCAN, half a hole": "532.6 (0.54), 536.0 (0.98), 538.2 (1.04), 541.7 (0.77)", "LAK, whole hole": "536.1 (0.86), 542.0 (0.57)"}, "edge_eV": {"r²SCAN, whole hole": 531.61, "r²SCAN, half a hole": 531.47, "LAK, whole hole": 531.53}, "mean_energy_eV": {"r²SCAN, whole hole": 538.82, "r²SCAN, half a hole": 539.1, "LAK, whole hole": 538.8}}, "change_from_the_perfect_film_eV": {"edge": {"r²SCAN, whole hole": -1.07, "r²SCAN, half a hole": -1.28, "LAK, whole hole": -1.08}, "mean energy": {"r²SCAN, whole hole": 0.17, "r²SCAN, half a hole": 0.05, "LAK, whole hole": 0.17}}, "run_times": ["r²SCAN ground state, with core levels and field gradients, in VASP, 2 runs (167 to 168 atoms): 538 to 550 s each on 16 vCPUs (Intel Xeon).", "r²SCAN single point with a core hole, and its absorption at that density, in VASP, 2 runs (167 to 168 atoms): 1,179 to 2,131 s each on 16 vCPUs (AMD EPYC, Intel Xeon).", "r²SCAN single point with half a core hole, and its absorption at that density, in VASP, 2 runs (167 to 168 atoms): 2,163 to 2,558 s each on 16 vCPUs (AMD EPYC).", "LAK single point with a core hole, and its absorption at that density, in VASP, 2 runs (167 to 168 atoms): 2,136 to 2,944 s each on 16 vCPUs (AMD EPYC, Intel Xeon).", "LAK ground state, with core levels and field gradients, in VASP, 2 runs (167 to 168 atoms): 611 to 741 s each on 16 vCPUs (AMD EPYC, Intel Xeon)."]}